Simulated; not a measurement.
{"material": "Zn(0001) on B₂O₃(01−11) (trigonal boria structure)", "family": "metal films on oxides and halides", "design": {"metal": "Zn(0001)", "substrate": "B2O3(01-11)"}, "interface": "Zn(0001) on B₂O₃(01−11) (trigonal boria structure)", "metal_structure": "hcp", "model": "A clean film on a clean face, at 0 K. It is strained to a common cell with at least six of its atoms to a layer, and never to a smaller one or a multiple of that, even where the two lattices match, so it usually meets the face at many different sites. The work of adhesion is the work to part them, or twice the metal's surface energy if that is less. The contact angle follows from it by the Young–Dupré equation.", "method": "r²SCAN+rVV10 with PAW at 450 eV, in the DFT code. The learned potential PET-MAD searched for the face's reconstruction and the film's placing, and DFT relaxed the lowest that it found, with the ceramic's lower half held and the film's outer layers rigid. There is no dipole correction. Each material's crystal and surface energy, and an insulator's band edges, were calculated once beforehand, and aren't among this design's timed runs.", "check_against_measurements": {"summary": "The work of adhesion was compared with published wetting, mostly read at second hand (Harding 1970, Ogino 1973, Li 1992, Gladkikh 2015, and others). Nearly all is of liquid drops, whose works were divided by 0.78, the median ratio of the liquids' measured tensions to the calculated surface energies. On 46 pairs, changes were 0.73 J/m² off, against 0.84 for predicting none, but changes of substrate alone were no better than predicting none, and Fe, Co and Ni on silica came out about 1 J/m² too low. So the least change is supported only for a change of metal. A single contact angle, fitted to all pairs, does better, at 0.60. Pairs that reacted in the laboratory were left out, though some are allowed here, such as Ti on MgO. The angle was not scored, and the height and the barrier are unchecked. Three pairs that were found later, on Y₂O₃ and BaTiO₃, were missed by 0.4 to 0.6 J/m², and leave those figures nearly as they are. Only 16 of the listed crystals were compared, so the rest are unchecked, as are films of Sb, Bi and compounds.", "properties": {"work of adhesion": {"bar": "missed, with an error in a change of 0.73 J/m² where at most 0.45 was allowed, and 73% of signs right where 80% were needed", "least_change_taken_as_resolved": "0.8 J/m²"}}, "failed": {"a work of adhesion's change between two substrates": "an error in a change of 0.68 J/m², against a bar of 0.45 and 0.60 for predicting no change"}}, "known_limit": "The work to part is the strained film's, while the metal's surface energy is the unstrained one. The contact angle, the cap on the work of adhesion and any interface energy therefore mix the two, and may be biased where the strain changes the film's area by over 5%, as it does in this cell. The size of that bias wasn't calculated.", "work_of_adhesion_J_per_m2": 0.29, "work_to_part_J_per_m2": 0.29, "work_to_part_before_sides_relax_J_per_m2": 0.31, "work_to_part_by_PET_MAD_J_per_m2": 0.17, "given_back_as_sides_relax_J_per_m2": {"film": 0.01, "ceramic": 0.01}, "contact_angle_degrees": 119, "metal_surface_energy_J_per_m2": 0.58, "ceramic_surface_energy_mean_of_both_faces_J_per_m2": 0.57, "first_layer_above_highest_ceramic_atom_angstrom": 2.84, "first_layer_to_nearest_ceramic_atom": {"Zn–O": {"least_angstrom": 2.75, "mean_angstrom": 3.54, "film_atoms": 7, "film_atoms_near_the_least": 2, "near_means_within_angstrom": 0.35}, "Zn–B": {"least_angstrom": 3.49, "mean_angstrom": 3.85, "film_atoms": 7, "film_atoms_near_the_least": 3, "near_means_within_angstrom": 0.35}}, "in_the_top_angstrom_of_a_cell_of_the_bare_face": "4 O and 3 B", "area_angstrom2": 39.1, "film_principal_strains": [-0.0139, -0.0463], "angle_as_laid_between_film_shortest_in_plane_bond_and_face_shortest_repeat_degrees": 30.8, "k_mesh": [6, 3, 1], "electron_barrier_with_HSE06_edges_eV": 2.87, "ceramic_HSE06_gap_on_its_mesh_eV": 8.53, "barrier_range_over_the_middle_atoms_eV": 0.29, "barrier_definition": "The bulk's HSE06 conduction edge, lined up on the electrostatic potential at the slab's middle atoms, less the slab's r²SCAN+rVV10 Fermi level. The range is the span of those atoms' line-ups. That span is between single sites of a thin, relaxed slab, and isn't the mean's error. In 173 test designs the innermost atoms alone moved the mean by at most about 0.25 eV.", "bulk_HSE06_and_r2SCAN_edges_seconds_on_16_CPUs": 144, "crystals": ["B₂O₃ is indexed in P3121, with a = 4.324 Å, c = 8.221 Å, as DFT relaxed it. It started from the Crystallography Open Database's entry 1510796, which PET-MAD relaxed first."], "structure_relaxed_by_PET_MAD": {"cell_angstrom": [[4.324, 0.0, 0.0], [-2.162, 9.034, 0.0], [0.0, 0.0, 30.717]], "elements": ["O", "B", "O", "O", "B", "O", "B", "O", "B", "O", "B", "O", "O", "B", "O", "O", "B", "O", "O", "B", "O", "B", "O", "B", "O", "B", "O", "O", "B", "O", "O", "B", "O", "O", "B", "O", "B", "O", "B", "O", "B", "O", "O", "B", "O", "Zn", "Zn", "Zn", "Zn", "Zn", "Zn", "Zn", "Zn", "Zn", "Zn", "Zn", "Zn", "Zn", "Zn", "Zn", "Zn", "Zn", "Zn", "Zn", "Zn", "Zn", "Zn", "Zn", "Zn", "Zn", "Zn", "Zn", "Zn"], "positions_angstrom": [[1.772, 1.654, 5.5], [2.353, 0.506, 5.929], [-0.458, 8.329, 5.776], [0.318, 3.383, 6.043], [1.212, 2.461, 6.46], [2.79, 4.724, 6.381], [-0.169, 4.572, 6.436], [3.462, 0.568, 6.755], [2.002, 5.764, 6.763], [0.629, 5.652, 6.752], [-0.722, 7.736, 6.985], [2.503, 6.954, 7.182], [1.518, 2.213, 7.79], [3.154, 0.044, 7.98], [-0.051, 8.184, 8.108], [-0.143, 3.432, 8.932], [0.929, 2.578, 8.971], [3.858, 0.453, 9.068], [2.488, 4.891, 9.532], [-0.8, 4.095, 9.93], [0.635, 6.233, 9.938], [1.998, 6.078, 9.995], [1.509, 2.162, 10.154], [-0.164, 7.299, 10.253], [-1.526, 7.138, 10.342], [3.558, 0.19, 10.381], [0.342, 8.457, 10.793], [-0.456, 3.883, 11.248], [0.958, 1.703, 11.323], [-0.097, 0.842, 11.388], [2.141, 5.186, 12.258], [3.176, 4.278, 12.329], [1.549, 2.063, 12.532], [0.363, 6.359, 13.244], [1.468, 5.585, 13.384], [-1.508, 7.653, 13.687], [-0.134, 7.547, 13.664], [-0.831, 3.71, 13.547], [2.015, 8.736, 13.959], [0.653, 8.594, 14.033], [1.252, 1.791, 13.836], [0.344, 0.911, 14.305], [1.729, 4.933, 14.58], [2.413, 3.754, 14.382], [1.861, 2.577, 14.833], [3.916, 1.208, 17.782], [6.091, -0.079, 17.728], [3.924, 3.74, 17.804], [6.075, 2.456, 17.12], [3.922, 6.346, 17.803], [6.087, 5.038, 17.567], [1.763, 7.626, 17.805], [4.673, 2.469, 20.173], [6.824, 1.184, 20.458], [4.672, 5.04, 20.177], [2.501, 3.754, 20.396], [4.666, 7.629, 20.346], [2.504, 6.336, 20.412], [4.667, -0.102, 20.191], [3.966, 1.189, 22.847], [6.128, -0.102, 22.847], [3.966, 3.77, 22.847], [6.128, 2.479, 22.847], [3.966, 6.351, 22.847], [6.128, 5.06, 22.847], [1.804, 7.642, 22.847], [4.686, 2.479, 25.217], [6.848, 1.188, 25.217], [4.686, 5.06, 25.217], [2.524, 3.77, 25.217], [4.686, 7.642, 25.217], [2.524, 6.351, 25.217], [4.686, -0.102, 25.217]]}, "structure_relaxed_by_DFT": {"cell_angstrom": [[4.324, 0.0, 0.0], [-2.162, 9.034, 0.0], [0.0, 0.0, 30.717]], "elements": ["O", "B", "O", "O", "B", "O", "B", "O", "B", "O", "B", "O", "O", "B", "O", "O", "B", "O", "O", "B", "O", "B", "O", "B", "O", "B", "O", "O", "B", "O", "O", "B", "O", "O", "B", "O", "B", "O", "B", "O", "B", "O", "O", "B", "O", "Zn", "Zn", "Zn", "Zn", "Zn", "Zn", "Zn", "Zn", "Zn", "Zn", "Zn", "Zn", "Zn", "Zn", "Zn", "Zn", "Zn", "Zn", "Zn", "Zn", "Zn", "Zn", "Zn", "Zn", "Zn", "Zn", "Zn", "Zn"], "positions_angstrom": [[1.772, 1.654, 5.5], [2.353, 0.506, 5.929], [-0.458, 8.329, 5.776], [0.318, 3.383, 6.043], [1.212, 2.461, 6.46], [2.79, 4.724, 6.381], [-0.169, 4.572, 6.436], [3.462, 0.568, 6.755], [2.002, 5.764, 6.763], [0.629, 5.652, 6.752], [-0.722, 7.736, 6.985], [2.503, 6.954, 7.182], [1.518, 2.213, 7.79], [3.154, 0.044, 7.98], [-0.051, 8.184, 8.108], [-0.143, 3.432, 8.932], [0.929, 2.578, 8.971], [3.858, 0.453, 9.068], [2.488, 4.891, 9.532], [-0.8, 4.095, 9.93], [0.635, 6.233, 9.938], [1.998, 6.078, 9.995], [1.509, 2.162, 10.154], [-0.162, 7.298, 10.27], [-1.527, 7.147, 10.319], [3.555, 0.2, 10.392], [0.341, 8.46, 10.788], [-0.46, 3.88, 11.239], [0.95, 1.73, 11.335], [-0.107, 0.861, 11.385], [2.139, 5.209, 12.212], [3.174, 4.303, 12.329], [1.543, 2.103, 12.515], [0.36, 6.42, 13.159], [1.463, 5.642, 13.34], [-1.52, 7.702, 13.634], [-0.146, 7.594, 13.616], [-0.834, 3.771, 13.551], [2.005, 8.785, 13.937], [0.64, 8.635, 14.003], [1.234, 1.86, 13.84], [0.327, 0.96, 14.274], [1.725, 5.025, 14.539], [2.393, 3.826, 14.387], [1.809, 2.665, 14.797], [3.95, 1.185, 17.646], [6.114, -0.106, 17.593], [3.948, 3.764, 17.707], [6.107, 2.477, 17.545], [3.949, 6.345, 17.664], [6.108, 5.057, 17.626], [1.791, 7.635, 17.657], [4.658, 2.472, 20.129], [6.816, 1.186, 20.162], [4.659, 5.056, 20.151], [2.495, 3.762, 20.139], [4.658, 7.643, 20.107], [2.498, 6.352, 20.159], [4.658, -0.101, 20.11], [3.928, 1.183, 22.544], [6.09, -0.108, 22.544], [3.928, 3.764, 22.544], [6.09, 2.474, 22.544], [3.928, 6.345, 22.544], [6.09, 5.055, 22.544], [1.766, 7.636, 22.544], [4.648, 2.474, 24.915], [6.81, 1.183, 24.915], [4.648, 5.055, 24.915], [2.487, 3.764, 24.915], [4.648, 7.636, 24.915], [2.487, 6.345, 24.915], [4.648, -0.108, 24.915]]}, "run_times": ["search of a film's placings with PET-MAD (73 atoms): 71 s on 16 vCPUs (AMD EPYC).", "r²SCAN+rVV10 relaxation of a slab, 5 runs (28 to 73 atoms): 37 to 263 s each on 16 vCPUs (AMD EPYC, Intel Xeon).", "r²SCAN+rVV10 levels of a slab (73 atoms): 41 s on 16 vCPUs (Intel Xeon)."]}